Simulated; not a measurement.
{"formula": "SrSiS3", "space_group": "C2/m", "property": "surface energy and band edges", "of": {"face": "(1 1 -1)", "termination": "S, with S at 0.30 Å and SiS at 0.89 Å beneath it as cut"}, "method": {"name": "r²SCAN on a slab, with HSE06 for the band edges that are marked so", "program": "dft", "known_error": "In our tests on ten faces, ionisation energies were on average 0.4 eV off in HSE06 and 0.8 in r²SCAN, and up to 1.1 and 1.7 too low (MgO), and seven faces' affinities 0.3 and 0.4 eV off on average, and up to 0.9 and 1.2; the surface energy is untested."}, "notes": ["The cut breaks 10.1 Sr–S (3.11 to 3.42 Å) bonds per nm², for the two new faces together.", "The slab is bare and stoichiometric. A learned potential (PET-OMat) chose its cut and starting positions, from which r²SCAN relaxed it, with its middle held. A reconstruction may have been missed.", "The remaining notes are on the crystal's structure and ground state.", "The gap in r²SCAN is typically 20 to 30% too narrow, by our tests."], "values": {"surface_energy_J_per_m2": 0.23, "ionisation_energy_eV": 6.27, "electron_affinity_eV": 3.23, "ionisation_energy_hse06_eV": 6.68, "electron_affinity_hse06_eV": 3.05, "gap_at_face_eV": 3.04, "tensile_surface_stress_averaged_over_directions_N_per_m": 0.6, "outer_atoms_move_out_from_slab_middle_A": {"S": -0.04}}, "structure": {"cell": {"a": 11.305, "b": 8.831, "c": 4.744, "beta": 93.04}, "sites": [["Sr", "4i", 0.203, 0, 0.7487], ["Si", "4g", 0, 0.3315, 0], ["S", "4i", 0.4011, 0, 0.2268], ["S", "8j", 0.1263, 0.2081, 0.2345]], "relaxed_in": "r²SCAN", "starting_structure": "a calculated one from the Alexandria database", "slab": {"atoms": 50, "thickness_A": 19.9, "surface_cell": {"a": 7.17, "b": 8.43, "gamma": 79.5}}}, "ground_state": {"method": "r²SCAN", "program": "dft", "energy_above_hull_meV_per_atom": 41, "magnetic_order": "none"}, "run_times": {"this_property": ["The learned potential PET-OMat, first guess at the structure, which DFT may not use (10 atoms): 9 s on 4 vCPUs (AMD EPYC).", "The learned potential PET-OMat, screening and relaxations of candidate slabs, 3 runs (at most 128 atoms): from 43 s (1 face) to 4.5 min (13 faces) on 16 vCPUs, summing to 6.2 min.", "r²SCAN relaxation in a fixed cell, 6 runs (cell with vacuum): from 14 s (30 atoms, 9 k-points, 4 steps) to 46 s (50 atoms, 6 k-points, 6 steps) on 16 vCPUs (Intel Xeon), summing to 2.8 min.", "r²SCAN single point, 7 runs: from 7 s (10 atoms, 54 k-points) to 25 s (30 atoms, 9 k-points, cell with vacuum) on 4 vCPUs (Intel Xeon), summing to 2.0 min.", "r²SCAN single point, 5 runs (cell with vacuum): from 11 s (30 atoms, 9 k-points) to 20 s (40 atoms, 15 k-points) on 16 vCPUs (Intel Xeon), summing to 80 s.", "r²SCAN single point with band energies, 3 runs (cell with vacuum): from 47 s (40 atoms, 15 k-points, bands at 22 k-points) to 52 s (50 atoms, 9 k-points, bands at 20 k-points) on 16 vCPUs (Intel Xeon), summing to 2.5 min.", "r²SCAN single point with band energies, 2 runs (10 atoms, 36 k-points, bands at 1 k-point): 13 s each on 4 vCPUs (Intel Xeon).", "HSE06 single point with band energies (10 atoms, 36 k-points, bands at 3 k-points): 10 s on 16 vCPUs (Intel Xeon).", "HSE06 single point, 3 runs (30 atoms, cell with vacuum): from 35 s (4 k-points) to 44 s (6 k-points) on 16 vCPUs (Intel Xeon), summing to 2.0 min.", "Together these used 4.2 vCPU-hours.", "These runs were for 3 cuts of its faces together."]}}